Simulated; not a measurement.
{"subject": "A step of wet etching: the Ge–H bond of Ge(GeH₃)₃–H, attacked in water by H₂O₂ with NH₃, as an oxidant, with 3 further water molecules", "context": "The cluster is a free molecule that stands for one site of germanium, with no lattice to hold it. The etchant is met in the SC-1 clean. Clusters and etchants are crossed systematically, so this needn't be a workable etch, and one step's rate isn't a film's etch rate.", "cluster_smiles": "[GeH3][Ge:1]([GeH3])([GeH3])[H:2]", "etchant_smiles": "[OH:3][OH:4].N", "numbered_atoms": "1 is the centre, 2 leaves it, and 3 or an atom like it attacks, and parts from 4. Protons on N, O, S and halogens are free to move, so the names are of the starting forms.", "total_charge": 0, "method": {"search": "A learned potential (OrbMol-v2), with a correction for the solvent that we fitted to DFT, searched at random for the complexes, intermediates and saddles, with protons passing directly or by way of the other molecules. It kept only paths on which the named etchant breaks the named bond, though a water may bind the centre too, and which leave the cluster's other bonds whole. So an attack by another of the molecules, on another bond or on a capping group may be faster. Most of that search ran on a quicker network that we taught to copy the potential, which then refined the lowest. All structures are closed shells, so no path by way of radicals, or of the solid's own electrons and holes, was searched.", "structures_and_vibrations": "B3LYP-D4 in PySCF, in a C-PCM continuum of water with SMD's radii (but at least 2 Å for metals), then converged the lowest candidates, followed each saddle downhill to both its ends by relaxations in short steps, and gave the vibrations, by differences of its forces. Its basis is def2-SVP on H to F, and def2-TZVP on heavier atoms without the main groups' f functions, with diffuse functions on N, chalcogens and halogens. Every structure, vibration and energy here is from DFT or beyond. ", "energies": "Final energies are single points by PySCF, in the def2-TZVPD basis with density fitting, in SMD's continuum of water at 25 °C, with SMD18's radii for Br and I and at least 2 Å for each metal. Elements past Kr have def2's scalar-relativistic core potentials, and there is no other relativity, no spin–orbit coupling and no counterpoise correction. The second continuum is C-PCM, with 1.2 times the van der Waals radii (1.32 Å for H, and at least 2.4 Å for metals) and no surface tensions. The values in a vacuum are on the same structures. There most ions with two or more negative charges don't bind their last electrons, which only the basis holds in. CCSD(T) is a composite estimate of its basis limit in a vacuum, with ωB97M-V's solvation energy added: Hartree–Fock in quadruple zeta, MP2's correlation extrapolated from triple and quadruple zeta (both by PySCF), and Psi4's DLPNO-CCSD(T) less its local MP2 in triple zeta, with its normal cut-offs, but for a tight one on pairs and looser ones on triples. The bases are jun-cc-pV(n+d)Z for H, B to F and Al to Cl, cc-pwCVnZ for the d block, and aug-cc-pwCVnZ less its highest diffuse shell for the heavier p block, with core potentials from Cu on. The d block's outer cores and the heavier p block's d shells are correlated, and other cores are frozen. On 14 small reactions of ours, the local approximation was 0.014 eV (0.6% of their mean size) from canonical CCSD(T) on average, and at most 0.04 eV (3%), and bound every complex a little too weakly.", "charges_and_bond_orders": "Charges, Wiberg's bond orders (both in intrinsic atomic orbitals) and frontier levels are ωB97M-V's in SMD. Atoms are numbered by their lines in that point's own structure, and angles are in degrees.", "free_energies": "A free energy adds to each method's energy the zero-point and thermal terms of a rigid rotor and harmonic oscillator, with Grimme's free-rotor entropy for soft modes, at 1 mol/L. Each state is the lowest arrangement that was found for it, with no symmetry number or entropy of conformers, so values are for one bond. Changes of conformer and of hydrogen bonds, the moves of protons away from an intermediate's centre or within the reactants' and products' complexes, and a metal's uptake of water are all taken to be fast.", "barriers_and_rates": "The barrier is the largest rise in free energy along the path, from the separate reactants, their complex, or any intermediate that is reached before that rise's top. B3LYP-D4, with estimated thermal terms, judges which minima off the path are so reached. But where such a minimum seemed deep enough to raise the barrier, and its way in lay within about 30 kJ/mol of that top, ωB97M-V at 25 °C settles it for all methods. Every method's barrier is along the path that is lowest by ωB97M-V, which needn't be its own lowest. Rates are Eyring's, with no tunnelling or recrossing. The continuum is that of pure water at 25 °C at every temperature, which is a rough stand-in for a hot or concentrated bath, and its own entropy is counted in the energy. Bringing molecules together costs a gas's entropy here, so a barrier from the separate reactants probably grows too fast with temperature, by roughly 15 kJ/mol in 100 K, and these rates give no reliable activation energy."}, "known_errors": "These calculations missed their check against measurements, in every method. On 31 measured rates of molecules in water, ωB97M-V's barriers are 13 kJ/mol (17%) off on average, which is over a hundredfold in rate. It orders 49 of 53 clearly different pairs of molecules' rates rightly, but its differences are about as far off as the measured ones are large. Against 19 etch rates of Si, Ge and their compounds, each taken as one site's barrier, it's 27 kJ/mol (30%) off, and orders only 16 of 21 clear pairs rightly, so it doesn't predict selectivities. Its 22 activation energies are 30 kJ/mol (51%) too low on average. No molecule tested an oxidation, fluoride's attack on Si, or any bond of Si or Ge but Si–O, and nothing tested HfO₂, ZrO₂, a low-k film or any III–V compound but AlN. For bonds of Ge, ωB97M-V rightly makes SiGe slower than Si in TMAH, but with a barrier 40 kJ/mol (46%) too high. That of Ge in H₂O₂ is 57 (83%) too high, which wrongly makes it slower than Si there, though it really etches far faster. In our oxidations by peroxides, ωB97M-V is on average 14 kJ/mol (about 12% of the barrier) above CCSD(T) at 100 highest saddles whose O–O is over 1.7 Å, by up to 49, but on average level with it at 292 shorter ones. So a barrier with a long O–O is probably too high, and its choice between two mechanisms with unlike O–O lengths is unreliable. The products' complex is the lowest oxidised form that was found, which may lie further steps beyond the last saddle. In our own tests, three new searches in place of the one, with an earlier and less thorough way of following them up, moved 102 barriers by 4 kJ/mol (6%) on average, 13 of them by over 10, and by at most 26. Converging and vibrating the structures again in a triple-zeta basis on every atom moved 21 smaller cases' barriers by 1.2 kJ/mol (1.4%) on average, and by at most 4. The forces leave out the grid's response. Adding it, on a finer grid, moved 34 structures' free energies by 0.3 kJ/mol on average (0.4% of a typical barrier), and by at most 3.", "separate_reactants": {"about": "The zero of every level is the cluster alone at 1 mol/L, and the etchant together with its waters at 1 mol/L, each in the continuum. That leaves out the coming together of NH₃ and H₂O₂ from a dilute bath, whose free energy is +3 kJ/mol by ωB97M-V at 1 mol/L, from three waters round each.", "cluster": {"centre": "Ge2", "centre's_charge": 0.02, "centre's_neighbours": [{"atoms": "Ge2–H8", "group": "H, which leaves", "length_ang": 1.548, "bond_order": 0.96, "charge": -0.07}, {"atoms": "Ge2–Ge1", "group": "GeH₃", "length_ang": 2.437, "bond_order": 0.99, "charge": 0.28, "angle_from_the_leaving_atom": 109}, {"atoms": "Ge2–Ge3", "group": "GeH₃", "length_ang": 2.438, "bond_order": 0.99, "charge": 0.28, "angle_from_the_leaving_atom": 109}, {"atoms": "Ge2–Ge4", "group": "GeH₃", "length_ang": 2.438, "bond_order": 0.99, "charge": 0.28, "angle_from_the_leaving_atom": 109}], "highest_filled_eV": -9.278, "lowest_empty_eV": 1.232}, "etchant_with_its_waters": {"molecules": "H₂O₂ + NH₃ + 3 H₂O", "highest_filled_eV": -10.094}}, "mechanism": "oxidation in one step", "lowest_path_found": [{"point": "the reactants' complex", "molecules": "Ge₄H₁₀ + H₂O₂ + NH₃ + 3 H₂O", "free_energy_at_25_C_kJ_per_mol": {"ωB97M-V": 23.7, "PBE0-D3(BJ)": 20.4, "r²SCAN-D4": 24.9, "LC-ωPBE-D3(BJ)": 20.9, "ωB97M-V in C-PCM": 41.7}, "energy_without_thermal_terms_by_ωB97M-V_kJ_per_mol": -32.2, "centre": "Ge2", "centre's_charge": 0.02, "centre's_neighbours": [{"atoms": "Ge2–H5", "group": "H, which leaves", "length_ang": 1.542, "bond_order": 0.96, "charge": -0.07}, {"atoms": "Ge2–Ge1", "group": "GeH₃", "length_ang": 2.436, "bond_order": 0.99, "charge": 0.28, "angle_from_the_leaving_atom": 109}, {"atoms": "Ge2–Ge3", "group": "GeH₃", "length_ang": 2.438, "bond_order": 0.99, "charge": 0.28, "angle_from_the_leaving_atom": 109}, {"atoms": "Ge2–Ge4", "group": "GeH₃", "length_ang": 2.436, "bond_order": 0.99, "charge": 0.28, "angle_from_the_leaving_atom": 109}], "imaginary_modes_counted_as_real_per_cm": ["10i"]}, {"point": "saddle 1", "what": "Between the two ends of its descents, Ge2–O6 forms, H5–O6 forms, Ge2–H5 breaks, O6–O7 breaks and H25 moves from N8 to O7.", "unstable_mode_per_cm": "768i", "that_mode_mostly_changes": ["H5–O6", "Ge2–H5"], "free_energy_at_25_C_kJ_per_mol": {"ωB97M-V": 146.7, "PBE0-D3(BJ)": 120.0, "r²SCAN-D4": 86.4, "LC-ωPBE-D3(BJ)": 165.1, "ωB97M-V in C-PCM": 170.7}, "energy_without_thermal_terms_by_ωB97M-V_kJ_per_mol": 90.3, "centre": "Ge2", "centre's_charge": 0.04, "centre's_neighbours": [{"atoms": "Ge2–H5", "group": "H, which leaves", "length_ang": 1.648, "bond_order": 0.64, "charge": 0.07}, {"atoms": "Ge2–Ge1", "group": "GeH₃", "length_ang": 2.439, "bond_order": 0.98, "charge": 0.29, "angle_from_the_leaving_atom": 105}, {"atoms": "Ge2–Ge3", "group": "GeH₃", "length_ang": 2.439, "bond_order": 0.98, "charge": 0.29, "angle_from_the_leaving_atom": 106}, {"atoms": "Ge2–Ge4", "group": "GeH₃", "length_ang": 2.439, "bond_order": 0.98, "charge": 0.28, "angle_from_the_leaving_atom": 109}, {"atoms": "Ge2–O6", "group": "O(O)", "length_ang": 2.852, "bond_order": 0.15, "charge": -0.61, "hydrogen_bonds_accepted": 2, "angle_from_the_leaving_atom": 14}], "other_changing_bonds": [{"atoms": "H5–O6", "length_ang": 1.322, "bond_order": 0.3}, {"atoms": "O6–O7", "length_ang": 1.776, "bond_order": 0.64}]}, {"point": "the products' complex", "molecules": "Ge₄H₁₀O + NH₃ + 4 H₂O", "free_energy_at_25_C_kJ_per_mol": {"ωB97M-V": -329.6, "PBE0-D3(BJ)": -328.2, "r²SCAN-D4": -326.1, "LC-ωPBE-D3(BJ)": -332.2, "ωB97M-V in C-PCM": -315.7}, "energy_without_thermal_terms_by_ωB97M-V_kJ_per_mol": -388.9, "centre": "Ge2", "centre's_charge": 0.42, "centre's_neighbours": [{"atoms": "Ge2–H5", "group": "H(O), which leaves", "length_ang": 2.401, "bond_order": 0, "charge": 0.37}, {"atoms": "Ge2–Ge1", "group": "GeH₃", "length_ang": 2.446, "bond_order": 0.96, "charge": 0.27}, {"atoms": "Ge2–Ge3", "group": "GeH₃", "length_ang": 2.44, "bond_order": 0.97, "charge": 0.28}, {"atoms": "Ge2–Ge4", "group": "GeH₃", "length_ang": 2.445, "bond_order": 0.96, "charge": 0.27}, {"atoms": "Ge2–O6", "group": "OH", "length_ang": 1.854, "bond_order": 0.71, "charge": -0.81, "hydrogen_bonds_accepted": 2}]}], "barrier": {"at_25_C_kJ_per_mol": {"ωB97M-V": 146.7, "PBE0-D3(BJ)": 120.0, "r²SCAN-D4": 86.4, "LC-ωPBE-D3(BJ)": 165.1, "ωB97M-V in C-PCM": 170.7}, "range_over_the_methods_kJ_per_mol": 84.3, "that_range_as_percent_of_ωB97M-V's_barrier": 57, "by_ωB97M-V_it_runs": "from the separate reactants to saddle 1", "its_parts_by_ωB97M-V_kJ_per_mol": {"energy_in_a_vacuum": 126.0, "the_continuum": -35.7, "zero_point_energy": -1.1, "thermal_enthalpy": 0.8, "minus_T_times_entropy": 56.6}, "the_same_rise_by_the_structures'_B3LYP-D4_kJ_per_mol": 117.0}, "rates": [{"celsius": 25, "barrier_by_ωB97M-V_kJ_per_mol": 146.7, "log10_of_the_rate_per_second_with_1_mol_per_L_of_etchant_with_its_parts_together": {"ωB97M-V": -12.9, "PBE0-D3(BJ)": -8.2, "r²SCAN-D4": -2.3, "LC-ωPBE-D3(BJ)": -16.1, "ωB97M-V in C-PCM": -17.1}}, {"celsius": 80, "barrier_by_ωB97M-V_kJ_per_mol": 157.2, "log10_of_the_rate_per_second_with_1_mol_per_L_of_etchant_with_its_parts_together": {"ωB97M-V": -10.4, "PBE0-D3(BJ)": -6.4, "r²SCAN-D4": -1.5, "LC-ωPBE-D3(BJ)": -13.1, "ωB97M-V in C-PCM": -13.9}}], "net_reaction": {"about": "That bond's reaction with the neutral reagent, between separate molecules in the continuum with no explicit water, each at 1 mol/L but for water, which is pure. The path's own products may differ from these, as by taking up water. Against eight measured equilibria, ωB97M-V's net reactions are 28 kJ/mol (109%) too favourable for the four in which HF replaces a borate's OH, and 6 (47%) off on average for the rest.", "smiles": "OO + [GeH3][GeH]([GeH3])[GeH3] >> O + [OH][Ge]([GeH3])([GeH3])[GeH3]", "free_energy_at_25_C_kJ_per_mol": {"ωB97M-V": -348.3, "PBE0-D3(BJ)": -343.7, "r²SCAN-D4": -345.5, "LC-ωPBE-D3(BJ)": -348.1, "CCSD(T)": -357.7, "ωB97M-V in C-PCM": -339.7}, "energy_without_thermal_terms_by_ωB97M-V_kJ_per_mol": -363.6}, "starts_in_the_search": 8681, "series": ["Ge–H, with H or GeH₃ on the centre, in which what changes is the number of GeH₃ groups on the centre", "Ge–H, with OH or GeH₃ on the centre, in which what changes is the number of GeH₃ groups on the centre", "Ge–H, with F or GeH₃ on the centre, in which what changes is the number of GeH₃ groups on the centre", "Ge–H, with SiH₃ or GeH₃ on the centre, in which what changes is the number of GeH₃ groups on the centre", "M–H with three M′H₃ groups, in which what changes is the elements M and M′", "Ge(GeH₃)₃–H with each etchant"], "structures_ang": {"the separate cluster": ["Ge -1.952 -0.707 1.010", "Ge -0.328 0.468 -0.377", "Ge 1.312 1.591 1.034", "Ge 0.790 -1.099 -1.873", "H -2.678 0.264 1.966", "H -1.239 -1.776 1.866", "H -3.017 -1.417 0.147", "H -1.069 1.530 -1.226", "H 0.633 2.601 1.985", "H 2.067 0.556 1.895", "H 2.350 2.356 0.183", "H 1.827 -0.380 -2.762", "H 1.528 -2.177 -1.052", "H -0.224 -1.810 -2.795"], "the reactants' complex": ["Ge -1.378 -0.164 -2.349", "Ge -0.462 -1.336 -0.420", "Ge -2.243 -2.562 0.707", "Ge 1.308 -2.867 -1.096", "H 0.123 -0.303 0.564", "O 0.620 3.024 2.027", "O -0.022 2.938 0.738", "N -2.226 1.565 1.245", "O 3.368 0.482 -0.125", "O 1.623 2.190 -1.316", "O 2.093 0.778 2.269", "H -2.491 0.819 -1.927", "H -1.981 -1.172 -3.350", "H -0.291 0.642 -3.096", "H -1.727 -3.231 2.000", "H -2.795 -3.671 -0.215", "H -3.413 -1.629 1.085", "H 1.854 -3.652 0.116", "H 0.777 -3.884 -2.129", "H 2.489 -2.107 -1.742", "H 1.160 2.185 2.077", "H -0.885 2.399 0.935", "H -2.947 2.109 1.723", "H -2.036 0.744 1.824", "H -2.638 1.220 0.374", "H 2.750 1.069 -0.633", "H 3.247 -0.400 -0.509", "H 1.012 2.429 -0.575", "H 1.063 1.736 -1.965", "H 1.470 0.038 2.343", "H 2.578 0.610 1.420"], "saddle 1": ["Ge -1.375 -3.162 -1.311", "Ge 0.407 -1.619 -0.683", "Ge 2.596 -2.234 -1.568", "Ge 0.479 -1.298 1.733", "H 0.024 -0.189 -1.406", "O -0.272 1.091 -1.255", "O -0.707 2.810 -1.364", "N 0.044 2.970 1.232", "O 2.240 1.642 -0.438", "O -2.578 0.552 -0.080", "O -2.074 1.481 2.414", "H -1.125 -4.556 -0.697", "H -2.729 -2.636 -0.785", "H -1.471 -3.311 -2.844", "H 3.655 -1.196 -1.138", "H 3.025 -3.614 -1.025", "H 2.574 -2.298 -3.109", "H -0.938 -1.368 2.339", "H 1.331 -2.409 2.386", "H 1.101 0.064 2.097", "H 0.944 2.478 1.281", "H 0.001 3.079 -1.971", "H 0.150 3.913 1.618", "H -0.678 2.443 1.773", "H -0.250 3.010 0.209", "H 1.325 1.403 -0.761", "H 2.724 0.803 -0.445", "H -2.684 -0.409 -0.142", "H -1.700 0.744 -0.539", "H -1.728 0.744 2.940", "H -2.309 1.073 1.538"], "the products' complex": ["Ge -0.438 -2.008 -2.413", "Ge 0.652 -0.193 -1.190", "Ge -0.271 2.009 -1.696", "Ge 3.092 -0.272 -1.327", "H 0.731 -1.272 0.953", "O 0.231 -0.460 0.595", "O -2.422 -0.895 0.770", "N 1.598 -2.610 1.484", "O -3.521 1.570 1.179", "O 0.878 1.697 2.076", "O -1.440 3.276 1.981", "H -1.969 -1.948 -2.222", "H -0.127 -1.911 -3.921", "H 0.063 -3.373 -1.894", "H -0.134 2.273 -3.209", "H 0.489 3.111 -0.933", "H -1.762 2.071 -1.315", "H 3.562 0.116 -2.744", "H 3.707 0.717 -0.315", "H 3.615 -1.688 -1.007", "H 0.660 0.890 1.536", "H -2.647 -1.241 -0.108", "H 1.162 -3.100 2.268", "H 2.542 -2.355 1.783", "H 1.704 -3.293 0.730", "H -3.149 0.663 1.028", "H -4.171 1.458 1.889", "H -1.437 -0.751 0.732", "H 1.588 2.135 1.583", "H -0.629 2.720 2.003", "H -2.159 2.665 1.704"]}, "run_times": ["search by a learned potential (OrbMol-v2) plus a model of solvation (31 atoms): 775 s on 32 vCPUs (AMD EPYC).", "convergence of saddles, with the descents to their ends, by B3LYP-D4 in C-PCM water, in PySCF (31 atoms): 1,643 s on 16 vCPUs (AMD EPYC).", "relaxation of the lowest candidates by B3LYP-D4 in C-PCM water, in PySCF, 2 runs (31 atoms): 708 to 1,108 s each on 16 vCPUs (AMD EPYC, Intel Xeon).", "vibrations by B3LYP-D4 in C-PCM water, in PySCF, 3 runs (31 atoms): 854 to 1,701 s each on 32 vCPUs (AMD EPYC).", "search by a learned potential (OrbMol-v2) plus a model of solvation, 3 runs (14 to 17 atoms): 23 to 508 s each on 16 vCPUs (AMD EPYC).", "relaxation of the lowest candidates by B3LYP-D4 in C-PCM water, in PySCF, 2 runs (14 to 15 atoms): 34 to 80 s each on 8 vCPUs (AMD EPYC, Intel Xeon).", "vibrations by B3LYP-D4 in C-PCM water, in PySCF, 3 runs (14 to 17 atoms): 131 to 257 s each on 16 vCPUs (AMD EPYC, Intel Xeon).", "relaxation of the lowest candidates by B3LYP-D4 in C-PCM water, in PySCF, 3 runs (3 to 17 atoms): 17 to 174 s each on 4 vCPUs (AMD EPYC).", "search by a learned potential (OrbMol-v2) plus a model of solvation, 2 runs (3 to 4 atoms): 10 to 60 s each on 4 vCPUs (AMD EPYC).", "vibrations by B3LYP-D4 in C-PCM water, in PySCF, 2 runs (3 to 4 atoms): 7 to 13 s each on 4 vCPUs (AMD EPYC).", "def2-TZVPD single points in PySCF, in four functionals in SMD water, and in ωB97M-V also in C-PCM and a vacuum, 3 runs (31 atoms): 741 to 1,228 s each on 8 vCPUs (AMD EPYC).", "def2-TZVPD single points in PySCF, in four functionals in SMD water, and in ωB97M-V also in C-PCM and a vacuum, 5 runs (3 to 17 atoms): 18 to 275 s each on 4 vCPUs (AMD EPYC)."]}